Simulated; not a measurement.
{"formula": "K2LiZnF6", "space_group": "Fm-3m", "property": "optical response and colour of a metal", "method": {"name": "r²SCAN", "program": "dft", "known_error": "In our tests on 21 metals, its reflectance near 633 nm missed the measured one by 4 percentage points in the median, but by 19 to 28 in copper, TiN and AuAl₂, and in an earlier test by 38 in VN."}, "notes": ["The spectrum is that of independent particles, without local fields or spin–orbit coupling. The free electrons' damping isn't calculated, but taken as 0.1 eV. The transitions between bands are smeared by 0.1 eV, and their lifetimes, which would smooth peaks and dips, are left out.", "A reflectance is a flat surface's at normal incidence, and the colour is that of its mirror reflection in daylight. They and ε are means over polarisations. The film is free-standing and has that mean ε, and the sunlight is AM1.5G. The sphere is far smaller than the wavelength, and a value for a range is a mean over photon energy. The dip is the lowest clear local minimum from 390 to 750 nm, and its place is only rough.", "These are the figures of the magnetic order that is given, and can change much with that order. The plasma energy and colour can be far off if the moments are false.", "The lowest plasmon is taken as the first energy at which ε₁ rises through zero with an ε₂ under 2, or under 5 if that zero is sharp. The strongest peak of energy loss can lie far higher.", "The remaining notes are on the crystal's structure and ground state.", "Without a U, r²SCAN can turn an insulating oxide or halide with moments into a metal.", "r²SCAN can give a metal moments that are too large, or that the real one lacks, and can choose the wrong order."], "caution": "Some of these results are doubtful; see the notes after them.", "values": {"unscreened_plasma_energy_of_free_electrons_eV": 1.01, "lowest_plasmon_eV": 0.65, "interband_onset_eV": null, "width_of_clear_window_above_plasmon_eV": 0.09, "reflectance_percent": {"450 nm": 7, "550 nm": 4, "633 nm": 0, "650 nm": 0}, "permittivity_at_633_nm": {"ε1": 1.2, "ε2": 0.09}, "dip_in_reflectance": {"wavelength_nm": 650, "reflectance_percent": 0}, "interband_ε2": {"0.5 eV": 1.4, "0.75 eV": 1.2, "1 eV": 6.4, "1.25 eV": 2.7, "1.5 eV": 0.6, "2 eV": 0.05, "3 eV": 1.7, "5 eV": 0.0}, "colour_CIELAB": {"L*": 24, "a*": -19, "b*": -16, "C*": 25}, "sunlight_absorbed_by_an_opaque_piece_percent": 83, "daylight_through_a_10_nm_film_percent": 96, "absorption_of_a_small_sphere_in_water_um2_per_um3": {"400 to 700 nm": 8.2, "700 to 1350 nm": 16}, "mean_interband_ε2_from_800_to_2500_nm": 2.7}, "structure": {"cell": {"a": 7.944}, "sites": [["K", "8c", 0.25, 0.25, 0.25], ["Li", "4a", 0, 0, 0], ["Zn", "4b", 0.5, 0.5, 0.5], ["F", "24e", 0.2557, 0, 0]], "relaxed_in": "r²SCAN", "starting_structure": "a calculated one from the Alexandria database"}, "ground_state": {"method": "r²SCAN", "program": "dft", "energy_above_hull_meV_per_atom": 0, "magnetic_order": "ferromagnetic"}, "notes_on_the_results": {"notes": ["With the transitions between bands, the lowest plasmon lies at 0.65 eV, where the mean ε₁ rises through zero and ε₂, with the free electrons' part, is 0.70.", "Up to 8 eV, the mean ε₂ of the transitions between bands has local peaks of 6.8 at 1.0 eV and 1.8 at 3.0 eV. It is already over 1 at 0.3 eV, the lowest energy that is looked at, so no onset is given. But it falls under 1 higher up. Counting only energies below 5 eV, it stays there longest from 3.27 eV, and that stretch ends at 11.63 eV. It stays under 1 from the plasmon up to 0.74 eV, which is a clear window of 0.09 eV, less than the transitions are smeared by.", "Between 0.5 and 5 eV, a small sphere of it in water absorbs with its most prominent peak at 0.55 eV, where its cross-section for each volume is 43 μm² per μm³ and ε is −3.4 + 1.3i. The sphere's plasmon needs ε₁ near −3.5 and a small ε₂.", "The remaining notes are on the crystal's structure and ground state.", "The Zn ions lie on a symmetry axis and, by a rough count from the net moment, may have their d level partly filled. Uniform strains that split it led to no clearly lower state, but no run started from a Jahn–Teller distortion that alternates from ion to ion. So r²SCAN could have missed a gap that needs such a distortion, or an order of the orbitals or charges."]}, "run_times": {"this_property": ["r²SCAN single point with independent-particle optics (10 atoms, 1,024 k-points, 79 bands, k·p interpolation between the k-points, spin-polarised): 67 s on 4 vCPUs (Intel Xeon)."]}}